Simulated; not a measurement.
{"formula": "LaOsGe3", "space_group": "I4mm", "property": "plasma frequency and Fermi velocity", "method": {"name": "r²SCAN", "program": "The DFT code and BoltzTraP2 26.3.1", "known_error": "In our tests on 28 metals, its plasma frequencies missed the measured ones by 13% in the median and were mostly too high, most of all in the magnets Fe and FeSn, at 1.7 and 2.6 times the measured."}, "notes": ["BoltzTraP2 interpolated the bands from 180 irreducible k-points. The sums over the Fermi surface are at 300 K, without spin–orbit coupling. The plasma frequency is Drude's, unscreened. All electrons are taken to have one mean free path λ, which isn't calculated. Correlations that make electrons heavier are left out."], "structure": {"cell": {"a": 4.452, "c": 10.18}, "sites": [["La", "2a", 0, 0, 0], ["Os", "2a", 0, 0, 0.3396], ["Ge", "2a", 0, 0, 0.5723], ["Ge", "4b", 0, 0.5, 0.2389]], "relaxed_in": "r²SCAN", "starting_structure": "a calculated one from the Materials Project"}, "values": {"plasma_frequency_eV": 3.76, "rms_fermi_velocity_1e5_m_per_s": 5.29, "resistivity_times_mean_free_path_1e-16_ohm_m2": 19.7, "lowest_plasma_frequency_eV": 3.25, "highest_plasma_frequency_eV": 4.61, "resistivity_times_mean_free_path_along_best_axis_1e-16_ohm_m2": 13.4, "resistivity_times_mean_free_path_along_worst_axis_1e-16_ohm_m2": 25.7}, "ground_state": {"method": "r²SCAN", "program": "dft", "energy_above_hull_meV_per_atom": 0, "magnetic_order": "none"}, "notes_on_the_results": {"notes": ["The plasma frequency is 3.25 eV in the ab plane and 4.61 along c, with a root mean square of 3.76. On their own k-mesh, these sums have 0.39 states per eV and atom at the Fermi level.", "The resistivity times λ is 25.7 × 10⁻¹⁶ Ω m² in the ab plane and 13.4 along c, with a harmonic mean of 19.7."]}, "run_times": {"this_property": ["r²SCAN single point with band energies, 3 runs (5 atoms, 512 k-points): from 17 s (bands at 89 k-points) to 29 s (bands at 320 k-points) on 4 vCPUs (AMD EPYC), summing to 69 s.", "BoltzTraP2, band interpolation and Boltzmann transport, 2 runs (5 atoms, 3 bands): 4 s (89 irreducible k-points) and 5 s (180 irreducible k-points) on 4 vCPUs (AMD EPYC).", "Together these used 5.2 vCPU-minutes."]}}